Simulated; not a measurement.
{"formula": "BaCu2Sn2", "space_group": "I4/mmm", "property": "orbital make-up of the electronic states", "method": {"name": "r²SCAN, with Löwdin's projections of the states", "program": "our DFT code", "known_error": "In our tests on 61 crystals, our DFT code and VASP agreed within 0.05 eV on a centre and 1 point on a share nine times in ten, but another choice of orbitals often changes a share by 10 to 60% of itself, and typically moves a centre by 0.1 eV, or by 0.3 for an early metal's d and 0.7 for a metal's p."}, "notes": ["Our DFT code projects the states on free atoms' orbitals, made orthogonal by Löwdin's method, and our own script averages over energy, so counts and shares are approximate.", "A shell's centre is the mean energy of the middle 80% of its filled states, over all its element's atoms, and its marks are the means around their 10% and 90% points. Its count includes its share of the bonds, so a formally empty shell has one too.", "Energies are from the Fermi level, and states are counted down to −12 eV, or −17 for Ba 5p, Sn 5s and Sn 5p. A shell may have gaps between its marks, so its centre is a mean and needn't be a level. Weight in a distant band can pull a mark far out, and the centre too.", "Densities of states are of both spins, and are converged to about 5%, except beside narrow peaks and in dips. Those at the Fermi level are averaged over about 0.1 eV, so beside a steep edge they take in its tail.", "The rest of the states lies in shells that aren't named, such as most elements' outer s, or in no orbital, as between the atoms. Most metals' empty p shells aren't projected on, so their neighbours' counts and shares take in part of that weight.", "The empty d shell of Ba is projected on for the shares, and not for the counts.", "The d shell of Ba is wide enough to take in part of the neighbours' states, so its weight at the Fermi level can be too high.", "These states are calculated without spin–orbit coupling, which would split Ba 5p and Sn 5p."], "caution": "The crystal's structure or ground state is in some doubt; see the notes after the results.", "structure": {"cell": {"a": 4.646, "c": 11.079}, "sites": [["Ba", "2a", 0, 0, 0], ["Cu", "4d", 0, 0.5, 0.25], ["Sn", "4e", 0, 0, 0.3628]], "relaxed_in": "r²SCAN", "starting_structure": "a calculated one from the Open Quantum Materials Database"}, "values": {"filled_shells": {"Ba 5p": {"electrons_per_atom": 6.0, "centre_eV": -13.44, "lower_mark_eV": -13.6, "upper_mark_eV": -12.8}, "Cu 3d": {"electrons_per_atom": 9.8, "centre_eV": -3.01, "lower_mark_eV": -3.6, "upper_mark_eV": -2.3}, "Sn 5s": {"electrons_per_atom": 1.6, "centre_eV": -7.32, "lower_mark_eV": -8.8, "upper_mark_eV": -2.4}, "Sn 5p": {"electrons_per_atom": 3.4, "centre_eV": -2.38, "lower_mark_eV": -5.4, "upper_mark_eV": -0.5}}, "states_at_the_fermi_level_per_eV_per_atom": 0.38, "mean_states_per_eV_per_atom_in_ranges_from_the_fermi_level": {"−1.5 to 0 eV": 0.53, "−0.3 to 0 eV": 0.4, "0 to 0.3 eV": 0.38, "0 to 1.5 eV": 0.27}, "shares_at_the_fermi_level_percent": {"Sn 5p": 51, "Ba 5d": 24, "Cu 3d": 12, "Sn 5s": 4, "the rest": 8}, "states_at_the_fermi_level_per_eV_per_atom_of_its_element": {"Ba 5d": 0.45, "Cu 3d": 0.11, "Sn 5s": 0.042, "Sn 5p": 0.48}}, "ground_state": {"method": "r²SCAN", "program": "our DFT code", "energy_above_hull_meV_per_atom": 56, "magnetic_order": "none"}, "notes_on_the_results": {"notes": ["Within 1.5 eV of the Fermi level the density of states, per eV and atom and averaged over about 0.1 eV, is highest (0.69) at −0.85 eV. It stays above half of that from −2.28 to +0.53 eV, which reaches beyond those 1.5 eV. Within 1.5 eV of the Fermi level it is lowest (0.15) at +1.10 eV.", "The remaining notes are on the crystal's structure and ground state.", "Another structure of this formula, one built by analogy with a form of SrCu₂Sn₂, in space group C2/m, lies 20 meV per atom below the crystal."]}, "run_times": {"this_property": ["Our DFT code, r²SCAN single point with density of states, 2 runs (5 atoms, 8×8×8 k-mesh, 15×15×15 k-mesh for the density of states): 31 to 32 s each on 4 vCPUs (AMD EPYC).", "Of these, the runs added for the analysis of the shells (methods run: r²SCAN) used 2.1 vCPU-minutes.", "Of these, the runs added for the analysis of the Fermi level (methods run: r²SCAN) used 2.1 vCPU-minutes.", "A calculation may also rest on runs that weren't added for it."]}}